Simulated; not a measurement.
{"series": "Ions by the loss of NMe2 from Si(NMe2)3X, in the gas", "what_changes": "the ligand X", "about": "These values are gathered from the members' own records, and the series may have further members that aren't given here. A pair of members is compared in the methods that have both. The methods disagree on it if two put it in opposite orders, each by more than any stated margin, and it's otherwise too close to tell if one is within that margin. Signs are counted likewise. A percentage is null where the mean size is within the margin. Agreement between methods doesn't show that they're right.", "quantities": [{"quantity": "the threshold at 0 K of dissociative attachment, with the electron on what is lost, in eV", "methods_and_checks": ["A threshold is the least energy that an electron has to bring for the parts at rest, with no barrier or resonance calculated, and a negative one means that the step gives out energy. Single points in PySCF, in a triple-zeta basis with diffuse functions (quadruple zeta for CCSD(T)), on ωB97X-D3(BJ) structures, with a shared spin–orbit shift and, unless the value is vertical, zero-point energy. A member may never have been made. Each ion has the lowest form that any start reached. Other isomers weren't searched for, and may lie lower. Thresholds of attachment aren't checked against measurements."], "members": [{"member": "e⁻ + SiH(NMe2)3 → SiH(NMe2)2 + NMe2⁻ (X = H)", "ωB97M-V": 3.73, "PBE0-D3(BJ)": 3.5, "r²SCAN-D4": 3.34, "B2GP-PLYP-D3(BJ)": 3.65, "CCSD(T)": 3.68}, {"member": "e⁻ + SiMe(NMe2)3 → SiMe(NMe2)2 + NMe2⁻ (X = Me)", "ωB97M-V": 3.81, "PBE0-D3(BJ)": 3.55, "r²SCAN-D4": 3.39, "B2GP-PLYP-D3(BJ)": 3.71}, {"member": "e⁻ + SiEt(NMe2)3 → SiEt(NMe2)2 + NMe2⁻ (X = Et)", "ωB97M-V": 3.78, "PBE0-D3(BJ)": 3.53, "r²SCAN-D4": 3.36, "B2GP-PLYP-D3(BJ)": 3.68}, {"member": "e⁻ + Si(GeH3)(NMe2)3 → Si(GeH3)(NMe2)2 + NMe2⁻ (X = GeH3, germyl)", "ωB97M-V": 3.58, "PBE0-D3(BJ)": 3.36, "r²SCAN-D4": 3.19, "B2GP-PLYP-D3(BJ)": 3.52}, {"member": "e⁻ + SiF(NMe2)3 → SiF(NMe2)2 + NMe2⁻ (X = F)", "ωB97M-V": 3.96, "PBE0-D3(BJ)": 3.72, "r²SCAN-D4": 3.56, "B2GP-PLYP-D3(BJ)": 3.86}, {"member": "e⁻ + SiCl(NMe2)3 → SiCl(NMe2)2 + NMe2⁻ (X = Cl)", "ωB97M-V": 3.82, "PBE0-D3(BJ)": 3.58, "r²SCAN-D4": 3.4, "B2GP-PLYP-D3(BJ)": 3.73}, {"member": "e⁻ + SiBr(NMe2)3 → SiBr(NMe2)2 + NMe2⁻ (X = Br)", "ωB97M-V": 3.77, "PBE0-D3(BJ)": 3.54, "r²SCAN-D4": 3.35, "B2GP-PLYP-D3(BJ)": 3.68}, {"member": "e⁻ + SiI(NMe2)3 → SiI(NMe2)2 + NMe2⁻ (X = I)", "ωB97M-V": 3.7, "PBE0-D3(BJ)": 3.47, "r²SCAN-D4": 3.29, "B2GP-PLYP-D3(BJ)": 3.62}, {"member": "e⁻ + Si(NH2)(NMe2)3 → Si(NH2)(NMe2)2 + NMe2⁻ (X = NH2, amido)", "ωB97M-V": 3.85, "PBE0-D3(BJ)": 3.6, "r²SCAN-D4": 3.43, "B2GP-PLYP-D3(BJ)": 3.75}, {"member": "e⁻ + Si(NMe2)4 → Si(NMe2)3 + NMe2⁻ (X = NMe2, dimethylamido)", "ωB97M-V": 3.85, "PBE0-D3(BJ)": 3.59, "r²SCAN-D4": 3.4, "B2GP-PLYP-D3(BJ)": 3.74}, {"member": "e⁻ + Si(NMe2)3(NEtMe) → Si(NMe2)2(NEtMe) + NMe2⁻ (X = NEtMe, ethylmethylamido)", "ωB97M-V": 3.87, "PBE0-D3(BJ)": 3.61, "r²SCAN-D4": 3.43, "B2GP-PLYP-D3(BJ)": 3.76}, {"member": "e⁻ + Si(NMe2)3(OH) → Si(NMe2)2(OH) + NMe2⁻ (X = OH, hydroxo)", "ωB97M-V": 3.89, "PBE0-D3(BJ)": 3.64, "r²SCAN-D4": 3.47, "B2GP-PLYP-D3(BJ)": 3.78}, {"member": "e⁻ + Si(NMe2)3(OMe) → Si(NMe2)2(OMe) + NMe2⁻ (X = OMe, methoxo)", "ωB97M-V": 3.91, "PBE0-D3(BJ)": 3.65, "r²SCAN-D4": 3.48, "B2GP-PLYP-D3(BJ)": 3.8}, {"member": "e⁻ + Si(NMe2)3(OEt) → Si(NMe2)2(OEt) + NMe2⁻ (X = OEt, ethoxo)", "ωB97M-V": 3.92, "PBE0-D3(BJ)": 3.66, "r²SCAN-D4": 3.48, "B2GP-PLYP-D3(BJ)": 3.8}, {"member": "e⁻ + Si(NMe2)3(OiPr) → Si(NMe2)2(OiPr) + NMe2⁻ (X = OiPr, isopropoxo)", "ωB97M-V": 3.92, "PBE0-D3(BJ)": 3.66, "r²SCAN-D4": 3.48, "B2GP-PLYP-D3(BJ)": 3.81}], "agreement": {"margin": 0.05, "all methods": {"on_each_member's_sign": {"agree": 15, "disagree": 0}, "on_each_pair's_order": {"agree": 65, "disagree": 0, "too_close_to_tell": 40}}, "PBE0-D3(BJ) against ωB97M-V": {"on_each_member's_sign": {"agree": 15, "disagree": 0}, "on_each_pair's_order": {"agree": 70, "disagree": 0, "too_close_to_tell": 35}, "mean_difference": -0.247, "mean_absolute_difference_as_percent_of_the_mean_size": 6.5, "mean_absolute_difference_in_changes_between_members_as_percent_of_their_mean_size": 13.9}, "r²SCAN-D4 against ωB97M-V": {"on_each_member's_sign": {"agree": 15, "disagree": 0}, "on_each_pair's_order": {"agree": 66, "disagree": 0, "too_close_to_tell": 39}, "mean_difference": -0.421, "mean_absolute_difference_as_percent_of_the_mean_size": 11.0, "mean_absolute_difference_in_changes_between_members_as_percent_of_their_mean_size": 17.9}, "B2GP-PLYP-D3(BJ) against ωB97M-V": {"on_each_member's_sign": {"agree": 15, "disagree": 0}, "on_each_pair's_order": {"agree": 69, "disagree": 0, "too_close_to_tell": 36}, "mean_difference": -0.098, "mean_absolute_difference_as_percent_of_the_mean_size": 2.6, "mean_absolute_difference_in_changes_between_members_as_percent_of_their_mean_size": 15.2}}}, {"quantity": "the threshold at 0 K of dissociative ionisation, in eV", "methods_and_checks": ["A threshold is the least energy that an electron has to bring for the parts at rest, with no barrier or resonance calculated, and a negative one means that the step gives out energy. Single points in PySCF, in a triple-zeta basis with diffuse functions (quadruple zeta for CCSD(T)), on ωB97X-D3(BJ) structures, with a shared spin–orbit shift and, unless the value is vertical, zero-point energy. A member may never have been made. Each ion has the lowest form that any start reached. Other isomers weren't searched for, and may lie lower. The check that follows covers only the members that are marked as within it. On 16 measured thresholds of dissociative ionisation (of halomethanes, three hydrides and three carbonyls), ωB97M-V is off by a mean of 0.25 eV (2.1%), which passes the limit of 3% that was set beforehand, as do its trends."], "members": [{"member": "e⁻ + SiH(NMe2)3 → SiH(NMe2)2⁺ + NMe2 + 2 e⁻ (X = H)", "ωB97M-V": 9.52, "PBE0-D3(BJ)": 9.41, "r²SCAN-D4": 9.28, "B2GP-PLYP-D3(BJ)": 9.44, "CCSD(T)": 9.57}, {"member": "e⁻ + SiMe(NMe2)3 → SiMe(NMe2)2⁺ + NMe2 + 2 e⁻ (X = Me)", "ωB97M-V": 9.28, "PBE0-D3(BJ)": 9.15, "r²SCAN-D4": 9.01, "B2GP-PLYP-D3(BJ)": 9.21}, {"member": "e⁻ + SiEt(NMe2)3 → SiEt(NMe2)2⁺ + NMe2 + 2 e⁻ (X = Et)", "ωB97M-V": 9.22, "PBE0-D3(BJ)": 9.09, "r²SCAN-D4": 8.96, "B2GP-PLYP-D3(BJ)": 9.15}, {"member": "e⁻ + Si(GeH3)(NMe2)3 → Si(GeH3)(NMe2)2⁺ + NMe2 + 2 e⁻ (X = GeH3, germyl)", "ωB97M-V": 9.27, "PBE0-D3(BJ)": 9.15, "r²SCAN-D4": 9.02, "B2GP-PLYP-D3(BJ)": 9.21}, {"member": "e⁻ + SiF(NMe2)3 → SiF(NMe2)2⁺ + NMe2 + 2 e⁻ (X = F)", "ωB97M-V": 10.16, "PBE0-D3(BJ)": 10.05, "r²SCAN-D4": 9.92, "B2GP-PLYP-D3(BJ)": 10.09}, {"member": "e⁻ + SiCl(NMe2)3 → SiCl(NMe2)2⁺ + NMe2 + 2 e⁻ (X = Cl)", "ωB97M-V": 9.96, "PBE0-D3(BJ)": 9.84, "r²SCAN-D4": 9.7, "B2GP-PLYP-D3(BJ)": 9.9}, {"member": "e⁻ + SiBr(NMe2)3 → SiBr(NMe2)2⁺ + NMe2 + 2 e⁻ (X = Br)", "ωB97M-V": 9.93, "PBE0-D3(BJ)": 9.8, "r²SCAN-D4": 9.65, "B2GP-PLYP-D3(BJ)": 9.85}, {"member": "e⁻ + SiI(NMe2)3 → SiI(NMe2)2⁺ + NMe2 + 2 e⁻ (X = I)", "ωB97M-V": 9.85, "PBE0-D3(BJ)": 9.71, "r²SCAN-D4": 9.56, "B2GP-PLYP-D3(BJ)": 9.76}, {"member": "e⁻ + Si(NH2)(NMe2)3 → Si(NH2)(NMe2)2⁺ + NMe2 + 2 e⁻ (X = NH2, amido)", "ωB97M-V": 9.21, "PBE0-D3(BJ)": 9.09, "r²SCAN-D4": 8.96, "B2GP-PLYP-D3(BJ)": 9.14}, {"member": "e⁻ + Si(NMe2)4 → Si(NMe2)3⁺ + NMe2 + 2 e⁻ (X = NMe2, dimethylamido)", "ωB97M-V": 9.09, "PBE0-D3(BJ)": 8.97, "r²SCAN-D4": 8.82, "B2GP-PLYP-D3(BJ)": 9.0}, {"member": "e⁻ + Si(NMe2)3(NEtMe) → Si(NMe2)2(NEtMe)⁺ + NMe2 + 2 e⁻ (X = NEtMe, ethylmethylamido)", "ωB97M-V": 9.07, "PBE0-D3(BJ)": 8.94, "r²SCAN-D4": 8.79, "B2GP-PLYP-D3(BJ)": 8.98}, {"member": "e⁻ + Si(NMe2)3(OH) → Si(NMe2)2(OH)⁺ + NMe2 + 2 e⁻ (X = OH, hydroxo)", "ωB97M-V": 9.64, "PBE0-D3(BJ)": 9.53, "r²SCAN-D4": 9.4, "B2GP-PLYP-D3(BJ)": 9.58}, {"member": "e⁻ + Si(NMe2)3(OMe) → Si(NMe2)2(OMe)⁺ + NMe2 + 2 e⁻ (X = OMe, methoxo)", "ωB97M-V": 9.55, "PBE0-D3(BJ)": 9.44, "r²SCAN-D4": 9.31, "B2GP-PLYP-D3(BJ)": 9.47}, {"member": "e⁻ + Si(NMe2)3(OEt) → Si(NMe2)2(OEt)⁺ + NMe2 + 2 e⁻ (X = OEt, ethoxo)", "ωB97M-V": 9.48, "PBE0-D3(BJ)": 9.36, "r²SCAN-D4": 9.23, "B2GP-PLYP-D3(BJ)": 9.4}, {"member": "e⁻ + Si(NMe2)3(OiPr) → Si(NMe2)2(OiPr)⁺ + NMe2 + 2 e⁻ (X = OiPr, isopropoxo)", "ωB97M-V": 9.44, "PBE0-D3(BJ)": 9.31, "r²SCAN-D4": 9.17, "B2GP-PLYP-D3(BJ)": 9.35}], "agreement": {"margin": 0.05, "all methods": {"on_each_member's_sign": {"agree": 15, "disagree": 0}, "on_each_pair's_order": {"agree": 95, "disagree": 0, "too_close_to_tell": 10}}, "PBE0-D3(BJ) against ωB97M-V": {"on_each_member's_sign": {"agree": 15, "disagree": 0}, "on_each_pair's_order": {"agree": 97, "disagree": 0, "too_close_to_tell": 8}, "mean_difference": -0.122, "mean_absolute_difference_as_percent_of_the_mean_size": 1.3, "mean_absolute_difference_in_changes_between_members_as_percent_of_their_mean_size": 2.7}, "r²SCAN-D4 against ωB97M-V": {"on_each_member's_sign": {"agree": 15, "disagree": 0}, "on_each_pair's_order": {"agree": 95, "disagree": 0, "too_close_to_tell": 10}, "mean_difference": -0.259, "mean_absolute_difference_as_percent_of_the_mean_size": 2.7, "mean_absolute_difference_in_changes_between_members_as_percent_of_their_mean_size": 4.9}, "B2GP-PLYP-D3(BJ) against ωB97M-V": {"on_each_member's_sign": {"agree": 15, "disagree": 0}, "on_each_pair's_order": {"agree": 97, "disagree": 0, "too_close_to_tell": 8}, "mean_difference": -0.076, "mean_absolute_difference_as_percent_of_the_mean_size": 0.8, "mean_absolute_difference_in_changes_between_members_as_percent_of_their_mean_size": 3.3}}}, {"quantity": "the threshold at 0 K of dissociative attachment, with the electron on what remains, in eV", "methods_and_checks": ["A threshold is the least energy that an electron has to bring for the parts at rest, with no barrier or resonance calculated, and a negative one means that the step gives out energy. Single points in PySCF, in a triple-zeta basis with diffuse functions (quadruple zeta for CCSD(T)), on ωB97X-D3(BJ) structures, with a shared spin–orbit shift and, unless the value is vertical, zero-point energy. A member may never have been made. Each ion has the lowest form that any start reached. Other isomers weren't searched for, and may lie lower. Thresholds of attachment aren't checked against measurements."], "members": [{"member": "e⁻ + SiH(NMe2)3 → SiH(NMe2)2⁻ + NMe2 (X = H)", "ωB97M-V": 3.08, "PBE0-D3(BJ)": 2.98, "r²SCAN-D4": 2.87, "B2GP-PLYP-D3(BJ)": 3.19, "CCSD(T)": 3.13}, {"member": "e⁻ + SiMe(NMe2)3 → SiMe(NMe2)2⁻ + NMe2 (X = Me)", "ωB97M-V": 3.25, "PBE0-D3(BJ)": 3.16, "r²SCAN-D4": 3.01, "B2GP-PLYP-D3(BJ)": 3.33}, {"member": "e⁻ + SiEt(NMe2)3 → SiEt(NMe2)2⁻ + NMe2 (X = Et)", "ωB97M-V": 3.18, "PBE0-D3(BJ)": 3.09, "r²SCAN-D4": 2.94, "B2GP-PLYP-D3(BJ)": 3.25}, {"member": "e⁻ + Si(GeH3)(NMe2)3 → Si(GeH3)(NMe2)2⁻ + NMe2 (X = GeH3, germyl)", "ωB97M-V": 2.6, "PBE0-D3(BJ)": 2.51, "r²SCAN-D4": 2.38, "B2GP-PLYP-D3(BJ)": 2.72}, {"member": "e⁻ + SiF(NMe2)3 → SiF(NMe2)2⁻ + NMe2 (X = F)", "ωB97M-V": 2.99, "PBE0-D3(BJ)": 2.93, "r²SCAN-D4": 2.81, "B2GP-PLYP-D3(BJ)": 3.11}, {"member": "e⁻ + SiCl(NMe2)3 → SiCl(NMe2)2⁻ + NMe2 (X = Cl)", "ωB97M-V": 2.55, "PBE0-D3(BJ)": 2.49, "r²SCAN-D4": 2.36, "B2GP-PLYP-D3(BJ)": 2.65}, {"member": "e⁻ + SiBr(NMe2)3 → SiBr(NMe2)2⁻ + NMe2 (X = Br)", "ωB97M-V": 2.34, "PBE0-D3(BJ)": 2.3, "r²SCAN-D4": 2.18, "B2GP-PLYP-D3(BJ)": 2.45}, {"member": "e⁻ + SiI(NMe2)3 → SiI(NMe2)2⁻ + NMe2 (X = I)", "ωB97M-V": 2.05, "PBE0-D3(BJ)": 2.03, "r²SCAN-D4": 1.91, "B2GP-PLYP-D3(BJ)": 2.18}, {"member": "e⁻ + Si(NH2)(NMe2)3 → Si(NH2)(NMe2)2⁻ + NMe2 (X = NH2, amido)", "ωB97M-V": 3.25, "PBE0-D3(BJ)": 3.17, "r²SCAN-D4": 3.03, "B2GP-PLYP-D3(BJ)": 3.33}, {"member": "e⁻ + Si(NMe2)4 → Si(NMe2)3⁻ + NMe2 (X = NMe2, dimethylamido)", "ωB97M-V": 3.18, "PBE0-D3(BJ)": 3.09, "r²SCAN-D4": 2.94, "B2GP-PLYP-D3(BJ)": 3.27}, {"member": "e⁻ + Si(NMe2)3(NEtMe) → Si(NMe2)2(NEtMe)⁻ + NMe2 (X = NEtMe, ethylmethylamido)", "ωB97M-V": 3.18, "PBE0-D3(BJ)": 3.08, "r²SCAN-D4": 2.93, "B2GP-PLYP-D3(BJ)": 3.27}, {"member": "e⁻ + Si(NMe2)3(OH) → Si(NMe2)2(OH)⁻ + NMe2 (X = OH, hydroxo)", "ωB97M-V": 3.15, "PBE0-D3(BJ)": 3.08, "r²SCAN-D4": 2.95, "B2GP-PLYP-D3(BJ)": 3.25}, {"member": "e⁻ + Si(NMe2)3(OMe) → Si(NMe2)2(OMe)⁻ + NMe2 (X = OMe, methoxo)", "ωB97M-V": 3.18, "PBE0-D3(BJ)": 3.09, "r²SCAN-D4": 2.97, "B2GP-PLYP-D3(BJ)": 3.29}, {"member": "e⁻ + Si(NMe2)3(OEt) → Si(NMe2)2(OEt)⁻ + NMe2 (X = OEt, ethoxo)", "ωB97M-V": 3.12, "PBE0-D3(BJ)": 3.03, "r²SCAN-D4": 2.89, "B2GP-PLYP-D3(BJ)": 3.22}, {"member": "e⁻ + Si(NMe2)3(OiPr) → Si(NMe2)2(OiPr)⁻ + NMe2 (X = OiPr, isopropoxo)", "ωB97M-V": 3.11, "PBE0-D3(BJ)": 3.02, "r²SCAN-D4": 2.87, "B2GP-PLYP-D3(BJ)": 3.21}], "agreement": {"margin": 0.05, "all methods": {"on_each_member's_sign": {"agree": 15, "disagree": 0}, "on_each_pair's_order": {"agree": 81, "disagree": 0, "too_close_to_tell": 24}}, "PBE0-D3(BJ) against ωB97M-V": {"on_each_member's_sign": {"agree": 15, "disagree": 0}, "on_each_pair's_order": {"agree": 86, "disagree": 0, "too_close_to_tell": 19}, "mean_difference": -0.0773, "mean_absolute_difference_as_percent_of_the_mean_size": 2.6, "mean_absolute_difference_in_changes_between_members_as_percent_of_their_mean_size": 6.3}, "r²SCAN-D4 against ωB97M-V": {"on_each_member's_sign": {"agree": 15, "disagree": 0}, "on_each_pair's_order": {"agree": 84, "disagree": 0, "too_close_to_tell": 21}, "mean_difference": -0.211, "mean_absolute_difference_as_percent_of_the_mean_size": 7.2, "mean_absolute_difference_in_changes_between_members_as_percent_of_their_mean_size": 9.5}, "B2GP-PLYP-D3(BJ) against ωB97M-V": {"on_each_member's_sign": {"agree": 15, "disagree": 0}, "on_each_pair's_order": {"agree": 82, "disagree": 0, "too_close_to_tell": 23}, "mean_difference": 0.101, "mean_absolute_difference_as_percent_of_the_mean_size": 3.4, "mean_absolute_difference_in_changes_between_members_as_percent_of_their_mean_size": 5.1}}}]}